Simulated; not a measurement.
{"formula": "C14H10ClNO3S", "space_group": "P-1", "property": "electric field gradients and quadrupole couplings", "method": {"name": "r²SCAN+rVV10", "program": "dft", "known_error": "In our tests on 74 crystals, 83 quadrupole couplings of various elements lay typically 10% from the measured ones, and within 25% four times in five, though small ones can be far off."}, "notes": ["The gradients are for atoms at rest. Vzz is the tensor's principal value of largest size. A coupling is the size of eQVzz/h, for the isotope's tabulated quadrupole moment Q (Stone, IAEA, INDC(NDS)-0833, 2021). A site's number counts its element's sites in the structure's order.", "Our tests had no ²H, and no ¹⁴N in a molecule. Where water or a CH₃, NH₃ or NH₄ group turns, a measured coupling is an average, and can be far smaller.", "The remaining notes are on the crystal's structure and ground state.", "In a crystal of molecules, the gap in r²SCAN+rVV10 was typically 35 to 45% narrower than by G₀W₀ in our tests."], "structure": {"cell": {"a": 7.558, "b": 7.153, "c": 13.259, "alpha": 95.26, "beta": 103.65, "gamma": 113.84}, "sites": [["C", "2i", 0.008, 0.3273, 0.1194], ["C", "2i", 0.0526, 0.7558, 0.9888], ["C", "2i", 0.1256, 0.6301, 0.8367], ["C", "2i", 0.2196, 0.3811, 0.1867], ["C", "2i", 0.2417, 0.4495, 0.3793], ["C", "2i", 0.2426, 0.7934, 0.0533], ["C", "2i", 0.2484, 0.341, 0.4687], ["C", "2i", 0.2511, 0.4126, 0.57], ["C", "2i", 0.2526, 0.15, 0.4434], ["C", "2i", 0.2603, 0.2898, 0.6446], ["C", "2i", 0.2643, 0.0265, 0.5166], ["C", "2i", 0.2682, 0.1006, 0.6186], ["C", "2i", 0.3161, 0.6686, 0.8998], ["C", "2i", 0.3718, 0.7479, 0.0078], ["H", "2i", 0.0495, 0.2105, 0.9755], ["H", "2i", 0.0794, 0.562, 0.7529], ["H", "2i", 0.2483, 0.5616, 0.5896], ["H", "2i", 0.2599, 0.3396, 0.7241], ["H", "2i", 0.2896, 0.857, 0.1375], ["H", "2i", 0.2702, 0.8797, 0.4953], ["H", "2i", 0.2789, 0.01, 0.679], ["H", "2i", 0.3155, 0.5497, 0.2029], ["H", "2i", 0.2881, 0.3032, 0.1452], ["H", "2i", 0.4195, 0.6353, 0.8658], ["O", "2i", 0.0626, 0.9255, 0.2439], ["O", "2i", 0.2446, 0.6212, 0.381], ["O", "2i", 0.4345, 0.1144, 0.2989], ["N", "2i", 0.2294, 0.3238, 0.2901], ["S", "2i", 0.2446, 0.1004, 0.3096], ["Cl", "2i", 0.391, 0.2092, 0.9126]], "relaxed_in": "r²SCAN+rVV10", "starting_structure": "a measured one from the Crystallography Open Database"}, "values": {"sites": {"C1": {"Vzz_1e21_V_per_m2": 2.23, "asymmetry": 0.71}, "C2": {"Vzz_1e21_V_per_m2": 2.89, "asymmetry": 0.03}, "C3": {"Vzz_1e21_V_per_m2": 2.78, "asymmetry": 0.05}, "C4": {"Vzz_1e21_V_per_m2": 3.65, "asymmetry": 0.26}, "C5": {"Vzz_1e21_V_per_m2": 3.17, "asymmetry": 0.77}, "C6": {"Vzz_1e21_V_per_m2": 2.64, "asymmetry": 0.25}, "C7": {"Vzz_1e21_V_per_m2": 2.13, "asymmetry": 0.49}, "C8": {"Vzz_1e21_V_per_m2": 3.21, "asymmetry": 0.15}, "C9": {"Vzz_1e21_V_per_m2": -2.32, "asymmetry": 0.07}, "C10": {"Vzz_1e21_V_per_m2": 3.44, "asymmetry": 0.06}, "C11": {"Vzz_1e21_V_per_m2": 3.29, "asymmetry": 0.38}, "C12": {"Vzz_1e21_V_per_m2": 3.49, "asymmetry": 0.09}, "C13": {"Vzz_1e21_V_per_m2": 2.46, "asymmetry": 0.25}, "C14": {"Vzz_1e21_V_per_m2": -3.6, "asymmetry": 0.71}, "H1": {"Vzz_1e21_V_per_m2": 2.83, "asymmetry": 0.07, "isotope": "2H", "quadrupole_coupling_size_MHz": 0.195, "highest_NQR_line_MHz": 0.15}, "H2": {"Vzz_1e21_V_per_m2": 2.88, "asymmetry": 0.08, "isotope": "2H", "quadrupole_coupling_size_MHz": 0.199, "highest_NQR_line_MHz": 0.153}, "H3": {"Vzz_1e21_V_per_m2": 2.87, "asymmetry": 0.06, "isotope": "2H", "quadrupole_coupling_size_MHz": 0.198, "highest_NQR_line_MHz": 0.151}, "H4": {"Vzz_1e21_V_per_m2": 2.88, "asymmetry": 0.06, "isotope": "2H", "quadrupole_coupling_size_MHz": 0.199, "highest_NQR_line_MHz": 0.152}, "H5": {"Vzz_1e21_V_per_m2": 2.84, "asymmetry": 0.07, "isotope": "2H", "quadrupole_coupling_size_MHz": 0.196, "highest_NQR_line_MHz": 0.15}, "H6": {"Vzz_1e21_V_per_m2": 2.72, "asymmetry": 0.06, "isotope": "2H", "quadrupole_coupling_size_MHz": 0.188, "highest_NQR_line_MHz": 0.144}, "H7": {"Vzz_1e21_V_per_m2": 2.83, "asymmetry": 0.05, "isotope": "2H", "quadrupole_coupling_size_MHz": 0.196, "highest_NQR_line_MHz": 0.149}, "H8": {"Vzz_1e21_V_per_m2": 2.64, "asymmetry": 0.07, "isotope": "2H", "quadrupole_coupling_size_MHz": 0.183, "highest_NQR_line_MHz": 0.14}, "H9": {"Vzz_1e21_V_per_m2": 2.68, "asymmetry": 0.08, "isotope": "2H", "quadrupole_coupling_size_MHz": 0.185, "highest_NQR_line_MHz": 0.142}, "H10": {"Vzz_1e21_V_per_m2": 2.97, "asymmetry": 0.08, "isotope": "2H", "quadrupole_coupling_size_MHz": 0.205, "highest_NQR_line_MHz": 0.158}, "O1": {"Vzz_1e21_V_per_m2": 11.8, "asymmetry": 0.16, "isotope": "17O", "quadrupole_coupling_size_MHz": 7.33, "highest_NQR_line_MHz": 2.19}, "O2": {"Vzz_1e21_V_per_m2": -14.8, "asymmetry": 0.11, "isotope": "17O", "quadrupole_coupling_size_MHz": 9.16, "highest_NQR_line_MHz": 2.74}, "O3": {"Vzz_1e21_V_per_m2": 11.8, "asymmetry": 0.15, "isotope": "17O", "quadrupole_coupling_size_MHz": 7.33, "highest_NQR_line_MHz": 2.19}, "N": {"Vzz_1e21_V_per_m2": -9.36, "asymmetry": 0.17, "isotope": "14N", "quadrupole_coupling_size_MHz": 4.63, "highest_NQR_line_MHz": 3.67}, "S": {"Vzz_1e21_V_per_m2": 6.0, "asymmetry": 0.14, "isotope": "33S", "quadrupole_coupling_size_MHz": 10.1, "highest_NQR_line_MHz": 5.05}, "Cl": {"Vzz_1e21_V_per_m2": 34.5, "asymmetry": 0.09, "Vzz_axis": "towards a neighbouring C", "isotope": "35Cl", "quadrupole_coupling_size_MHz": 68.1, "highest_NQR_line_MHz": 34.1}}}, "ground_state": {"method": "r²SCAN+rVV10", "program": "dft", "energy_above_hull_meV_per_atom": 288, "magnetic_order": "none"}, "notes_on_the_results": {"notes": ["By Löwdin's projections, Cl's p orbital along the axis of Vzz holds 1.28 electrons, and the two across it 1.94 each on average. These counts move charge from anions to cations, so they compare only between sites with like neighbours, and to about 0.03 electron. In our tests such counts followed large changes of a gradient, but not always those of about 10%."]}, "run_times": {"this_property": ["r²SCAN+rVV10 single point with electric field gradients (60 atoms, 80 k-points): 32 s on 16 vCPUs (Intel Xeon).", "r²SCAN+rVV10 single point (60 atoms, 80 k-points): 39 s on 16 vCPUs (AMD EPYC).", "Together these used 19 vCPU-minutes."]}}